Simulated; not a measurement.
{"formula": "Sr2HgF6", "space_group": "Immm", "property": "spin–orbit splittings at the band edges", "method": {"name": "r²SCAN with spin–orbit coupling", "program": "dft", "known_error": "In our tests on 11 semiconductors with no atom heavier than tellurium, r²SCAN's split-off energies were typically 5% under the measured ones (in Carrier and Wei, arXiv:cond-mat/0403409), while its gaps are usually too narrow, and its spin splittings have had only one test against measurement (Sakano et al., arXiv:1205.3005)."}, "notes": ["The bands, and so the gap, were made self-consistent with spin–orbit coupling, with no atom moved.", "The crystal has an inversion, which with time reversal keeps every level twofold, so no band's spins are split.", "Coordinates of k are in the reciprocal axes of the conventional cell.", "The remaining notes are on the crystal's structure and ground state.", "The gap of a halide in r²SCAN is typically 25 to 35% too narrow, by our tests.", "With spin–orbit coupling a gap in r²SCAN is usually too narrow, so it needn't be nearer the real one than the gap without."], "values": {"r²SCAN_gap_without_the_coupling_eV": 3.65, "r²SCAN_gap_with_the_coupling_eV": 3.47, "valence_top_at": "zone-boundary point k = (0, 0, 1)", "conduction_bottom_at": "Γ", "valence_spin_splitting_meV": 0, "valence_spin_splitting_coefficient_α_eV_Å": 0, "conduction_spin_splitting_meV": 0, "conduction_spin_splitting_coefficient_α_eV_Å": 0}, "structure": {"cell": {"a": 4.045, "b": 5.708, "c": 12.101}, "sites": [["Sr", "4i", 0, 0, 0.3347], ["Hg", "2a", 0, 0, 0], ["F", "4h", 0, 0.2587, 0.5], ["F", "8l", 0, 0.2456, 0.1634]], "relaxed_in": "r²SCAN", "starting_structure": "a calculated one from the Alexandria database"}, "ground_state": {"method": "r²SCAN", "program": "dft", "energy_above_hull_meV_per_atom": 7, "magnetic_order": "none"}, "notes_on_the_results": {"notes": ["Without the coupling, neither edge is a threefold level that lies clear of the other bands, so no split-off energy is given."]}, "run_times": {"this_property": ["r²SCAN+SOC single point with band energies (9 atoms, 64 k-points, with a search for the band edges over many further k-points): 11 s on 16 vCPUs (AMD EPYC)."]}}